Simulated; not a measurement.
{"formula": "HfNiSb", "space_group": "P-6m2", "property": "plasma frequency and Fermi velocity", "method": {"name": "r²SCAN", "program": "The DFT code and BoltzTraP2 26.3.1", "known_error": "In our tests on 28 metals, its plasma frequencies missed the measured ones by 13% in the median and were mostly too high, most of all in the magnets Fe and FeSn, at 1.7 and 2.6 times the measured."}, "notes": ["BoltzTraP2 interpolated the bands from 300 irreducible k-points. The sums over the Fermi surface are at 300 K, without spin–orbit coupling. The plasma frequency is Drude's, unscreened. All electrons are taken to have one mean free path λ, which isn't calculated. Correlations that make electrons heavier are left out."], "caution": "The crystal's structure or ground state is in some doubt; see the notes after the results.", "values": {"plasma_frequency_eV": 4.26, "rms_fermi_velocity_1e5_m_per_s": 4.24, "resistivity_times_mean_free_path_1e-16_ohm_m2": 12.4, "lowest_plasma_frequency_eV": 4.0, "highest_plasma_frequency_eV": 4.75, "resistivity_times_mean_free_path_along_best_axis_1e-16_ohm_m2": 9.33, "resistivity_times_mean_free_path_along_worst_axis_1e-16_ohm_m2": 14.8}, "structure": {"cell": {"a": 4.141, "c": 3.674}, "sites": [["Hf", "1a", 0, 0, 0], ["Ni", "1d", "1/3", "2/3", 0.5], ["Sb", "1f", "2/3", "1/3", 0.5]], "relaxed_in": "r²SCAN", "starting_structure": "a guess, made by putting other elements into a known structure and scaling its cell"}, "ground_state": {"method": "r²SCAN", "program": "dft", "energy_above_hull_meV_per_atom": 217, "magnetic_order": "none"}, "notes_on_the_results": {"notes": ["The plasma frequency is 4.00 eV in the ab plane and 4.75 along c, with a root mean square of 4.26. On their own k-mesh, these sums have 0.70 states per eV and atom at the Fermi level.", "The resistivity times λ is 14.8 × 10⁻¹⁶ Ω m² in the ab plane and 9.33 along c, with a harmonic mean of 12.4.", "The remaining notes are on the crystal's structure and ground state.", "Another structure of this formula, one from the Materials Project in space group Pnma, lies 108 meV per atom below the crystal."]}, "run_times": {"this_property": ["r²SCAN single point with band energies, 3 runs (3 atoms, 1,100 k-points): from 12 s (bands at 112 k-points) to 18 s (bands at 320 k-points) on 4 vCPUs (AMD EPYC), summing to 46 s.", "BoltzTraP2, band interpolation and Boltzmann transport, 2 runs (3 atoms, 3 bands): 7 s (112 irreducible k-points) and 8 s (300 irreducible k-points) on 4 vCPUs (AMD EPYC).", "Together these used 4.1 vCPU-minutes."]}}